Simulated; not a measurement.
{"material": "amorphous Si₇₄La₂₆ oxide", "family": "optical oxide films and glasses", "design": {"base": "Si", "second": "La", "second_percent": 26, "third": null, "third_percent": 0, "fourth": null, "fourth_percent": 0}, "nominal_atomic_percent": {"La": 9.06, "O": 65.16, "Si": 25.78}, "method": "The learned potential PET-MAD-S 1.6 cooled 6 melts of about 100 atoms (starting temperature 3300 to 4400 K) at 73 to 96 K/ps, with its pressure corrected to DFT's, to 45% of their starting temperature, and then to 300 K in a few ps. r²SCAN+rVV10 then relaxed each glass's atoms and volume at 0 K. Springs kept the hot anions from pairing. So fast a quench leaves more disorder than a real glass has, and the composition may really crystallise or unmix. VASP then calculated the cells in r²SCAN+rVV10 at one k-point, without spin. A cell counts as relaxed if no force is over 0.15 eV/Å. A learned potential proposes how the ions follow a strain or a field, and directions in which it slides are pinned. That can leave one cell's modulus a fifth too high. The moduli are Voigt's averages, an upper bound. Neighbours are counted within 1.32 times the cation's usual distance to its three nearest anions, and their means are over the cations. The mean bond length averages each kind of bond's median. The formation energy is from the elements' crystals and molecules, whose runs had their own cutoff and k-meshes, with no correction. ε∞ and the Born charges are plain r²SCAN's. The spectrum is VASP's r²SCAN+U, with a U of 3 eV on La's 4f shell, in Dudarev's form. It is of independent electrons on a 2×2×2 mesh, with the empty bands raised by HSE06's shift from r²SCAN+U's levels. Tauc's line is fitted where α is 30,000 to 200,000 per cm, and no gap is given where it ends well below the cells' lowest transitions. The index is at 633 nm, from ε∞ in a finite field, with that spectrum's dispersion.", "check_against_measurements": {"summary": "Against measurements on dense films and bulk glasses of oxides and oxynitrides, this method's mean error, and its root-mean-square error in a change, were: density 1% low and 5% (45 cases); Young's modulus 18% low and 21% (29 cases); index 1% high and 3% (34 cases); dielectric constant κ 3% low and 37% (76 cases); Tauc gap 13% low and 23% (31 cases, and 1 with no value). Over amorphous materials of all sorts, they were 1% high and 2% for 50 bond lengths, and 1% high and 13% for 53 coordination numbers. No formation energy or thermal conductivity was compared. Those cases had no U on La, so the Tauc gap and the index with it haven't been compared with measurements.", "properties": {"density": {"bar": "met", "least_change_taken_as_resolved": "12%"}, "Young's modulus": {"bar": "missed, with an error in a change of 21% (23% among films), against a bar of 11% and 64% for predicting no change", "least_change_taken_as_resolved": "26%"}, "refractive index": {"bar": "missed, with an error in a change of 4.1% among films, against a bar of 3.5% and 19% for predicting no change", "least_change_taken_as_resolved": "7%"}, "dielectric constant κ": {"bar": "missed, with an error in a change of 37% (45% among films), against a bar of 15% and 90% for predicting no change", "least_change_taken_as_resolved": "57%"}, "Tauc gap": {"bar": "missed, with an error in a change of 23%, against a bar of 9% and 39% for predicting no change", "least_change_taken_as_resolved": "26%"}, "mean bond length": {"bar": "missed, with an error in a change of 2.7% among films, against a bar of 2% and 22% for predicting no change", "least_change_taken_as_resolved": "4%"}, "mean coordination number": {"bar": "missed, with an error in a change of 13% (15% among films), against a bar of 10% and 69% for predicting no change", "least_change_taken_as_resolved": "17%"}}}, "density_g_per_cm3": {"mean": 3.453, "standard_error": 0.057, "cells": 6}, "youngs_modulus_gpa": {"mean": 67.353, "standard_error": 2.16, "cells": 6}, "refractive_index": {"mean": 1.645, "standard_error": 0.011, "cells": 4}, "static_dielectric_constant": {"mean": 8.361, "standard_error": 0.471, "cells": 4}, "tauc_gap_ev": {"mean": 6.687, "standard_error": 0.022, "cells": 4}, "mean_coordination": {"mean": 4.714, "standard_error": 0.056, "cells": 6}, "mean_bond_length_angstrom": {"mean": 1.956, "standard_error": 0.018, "cells": 6}, "formation_energy_ev_per_atom": {"mean": -3.183, "standard_error": 0.007, "cells": 6}, "reuss_lower_bound_on_youngs_modulus_gpa": 58.132, "neighbours": {"La": {"O": {"number": 6.778, "median_distance_angstrom": 2.521}}, "O": {"La": {"number": 0.931, "median_distance_angstrom": 2.521}, "Si": {"number": 1.588, "median_distance_angstrom": 1.624}}, "Si": {"O": {"number": 4.0, "median_distance_angstrom": 1.624}}}, "spectrum": {"note": "Near and below the gap it includes the defect states that so fast a quench leaves.", "photon_energy_ev": [5.7, 6.2, 6.7, 7.2, 7.7, 8.2, 8.7, 9.2, 9.7], "epsilon_2": [0.0, 0.004, 0.043, 0.175, 0.594, 1.202, 1.815, 2.056, 2.271]}, "notes_on_the_results": {"remarks": ["HSE06's highest filled and lowest empty levels at Γ, which may be a defect's, lie 5.89, 6.05, 6.16, 6.07 eV apart in the cells. It puts the six levels on each side of the gap 1.19 eV further apart, on average, than r²SCAN+U does.", "Tauc's line is fitted to the cells' mean r²SCAN+U spectrum of independent electrons, raised by that much, where α is 30,000 to 200,000 cm⁻¹. α first reaches 10,000 cm⁻¹ at 6.80 eV and 100,000 cm⁻¹ at 7.65 eV.", "The cells' own indices are 1.670, 1.617, 1.651, 1.642, and those cells' mean density is 3.471 g/cm³."]}, "run_times": ["melt and quench on the learned potential PET-MAD-S 1.6 (with VASP's single points, to correct its pressure), 5 runs (98 to 103 atoms): 3,770 to 8,505 s each on 4 vCPUs (AMD EPYC, Intel Xeon).", "r²SCAN+rVV10 relaxation in VASP, 6 runs (98 to 103 atoms): 391 to 676 s each on 16 vCPUs (AMD EPYC, Intel Xeon).", "r²SCAN response to a field in VASP, 4 runs (98 to 103 atoms): 1,126 to 3,069 s each on 16 vCPUs (AMD EPYC, Intel Xeon).", "r²SCAN+rVV10 force constants in VASP, 4 runs (98 to 103 atoms): 699 to 995 s each on 16 vCPUs (AMD EPYC, Intel Xeon).", "r²SCAN+rVV10 elastic constants in VASP, 6 runs (98 to 103 atoms): 903 to 1,822 s each on 16 vCPUs (AMD EPYC).", "HSE06 levels in VASP, 4 runs (98 to 103 atoms): 127 to 337 s each on 16 vCPUs (AMD EPYC, Intel Xeon).", "r²SCAN response to a field in VASP (again, by damped steps, as the Born charges had missed their sum rule), 3 runs (98 to 103 atoms): 1,337 to 2,629 s each on 16 vCPUs (AMD EPYC, Intel Xeon).", "melt and quench on the learned potential PET-MAD-S 1.6 (98 atoms): 5,393 s on 4 vCPUs (AMD EPYC).", "r²SCAN+U levels in VASP, 4 runs (98 to 103 atoms): 166 to 206 s each on 4 vCPUs (AMD EPYC, Intel Xeon).", "r²SCAN+U optical spectrum in VASP, 4 runs (98 to 103 atoms): 464 to 1,717 s each on 16 vCPUs (AMD EPYC)."]}